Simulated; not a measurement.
{"material": "amorphous Zr₀.₆La₀.₄O₁.₈ on GaN", "family": "amorphous insulators on GaN and silicon carbide", "design": {"channel": "GaN", "host": "Zr", "guest": "La", "share": 0.4, "nitrogen": 0}, "what": "one cell of amorphous Zr₀.₆La₀.₄O₁.₈", "formula": "La14Zr21O63", "method": "Quenched from the melt with the learned potential PET-MAD, which also gave the vibrations, and relaxed with its cell in r²SCAN (our DFT code). The gap with vibrations is from one snapshot, so its difference from the gap at rest is noisy. A gap is at Γ. It passes over one filled level for every 20 anions, and up to as many empty ones that are spread over fewer than ten atoms. The optical permittivity is from r²SCAN in VASP.", "check_against_measurements": {"summary": "Barriers for holes were compared with 18 photoemission values from three groups, mostly of simple oxides on GaN. A change of insulator within one group's values was 0.63 eV off, against 1.03 eV for predicting no change, but among the metal oxides alone it was hardly better than predicting no change. Barriers for electrons failed the same check (1.6 eV off, no better than no change), and oxynitrides, the interface's own dipole and the other properties are unchecked.", "properties": {"barrier for holes": {"bar": "missed, with an error in a change of 0.63 eV, where 0.5 was allowed and predicting no change gives 1.03", "least_change_taken_as_resolved": "0.65 eV"}}, "failed": {"barrier for electrons": "an error in a change of 1.63 eV, against a bar of 0.50 and 1.60 for predicting no change"}}, "known_limit": "Against 12 measured cases on GaN and SiC, ten of this method's conduction edges were within about 0.8 eV, as often high as low. MgO's was about 3 eV too low, and that of an oxide of Al and Ti 1.5 eV too high. So a change in the barrier for electrons between insulators was no better than predicting none.", "caveats": ["By our own rule, a cell is partly crystallised if its cations' strongest Bragg peak is over half a perfect crystal's. Glassy ones have 0.15 to 0.4 of it, and some lie between.", "The hybrid's gaps of these glasses can miss those of real films by about 2 eV either way. Silica's is 9.9 eV against a measured 8.9 (Afanas'ev and Stesmans, 2000), and MgO's barriers on GaN are 2.3 eV for holes and 0.1 for electrons, against a measured 1.2 and 2.8 (Supardan and colleagues, 2019)."], "quench_ps": 13.8, "partly_crystallised": false, "density_g_cm3": 5.628, "optical_permittivity_zz": 4.302, "gap_ev": {"r2scan": 4.243, "hse06": 5.316, "dielectric_dependent_pbe0": 5.914, "dielectric_dependent_pbe0_with_vibrations": 5.907}, "cations": {"La": {"anions_around": 7.286, "median_bond_angstrom": 2.514}, "Zr": {"anions_around": 6.048, "median_bond_angstrom": 2.105}}, "largest_force_left_ev_angstrom": 0.058, "structure_from_learned_potential": {"lattice_angstrom": [[11.303, 0.0, 0.0], [0.0, 11.303, 0.0], [0.0, 0.0, 11.303]], "sites_fractional": [["La", 0.3181, 0.8298, 0.3038], ["La", 0.9509, 0.8504, 0.4739], ["La", 0.649, 0.3603, 0.9546], ["Zr", 0.9078, 0.5199, 0.5669], ["Zr", 0.0561, 0.6301, 0.2706], ["O", 0.7696, 0.1447, 0.5803], ["O", 0.2918, 0.1851, 0.5825], ["La", 0.9596, 0.9489, 0.1526], ["O", 0.2377, 0.392, 0.7735], ["O", 0.9818, 0.4727, 0.9455], ["O", 0.0367, 0.0384, 0.5193], ["O", 0.6285, 0.5502, 0.8191], ["O", 0.4022, 0.3873, 0.1886], ["La", 0.1881, 0.0142, 0.6787], ["O", 0.6596, 0.0748, 0.8246], ["O", 0.3134, 0.4988, 0.9831], ["O", 0.2177, 0.5557, 0.3272], ["O", 0.0513, 0.2243, 0.6897], ["Zr", 0.2864, 0.522, 0.1579], ["O", 0.55, 0.7674, 0.3414], ["Zr", 0.4621, 0.1269, 0.1785], ["O", 0.7901, 0.4946, 0.4212], ["La", 0.2692, 0.3007, 0.957], ["O", 0.0614, 0.8027, 0.6502], ["Zr", 0.7511, 0.4541, 0.2443], ["O", 0.4835, 0.3035, 0.8335], ["Zr", 0.9868, 0.3392, 0.0917], ["Zr", 0.1928, 0.331, 0.6135], ["O", 0.4878, 0.0557, 0.6706], ["O", 0.4458, 0.9609, 0.9265], ["O", 0.5678, 0.6908, 0.5997], ["O", 0.2927, 0.1191, 0.8441], ["O", 0.3959, 0.6652, 0.1804], ["O", 0.7916, 0.3167, 0.1243], ["O", 0.8576, 0.3524, 0.6073], ["Zr", 0.4168, 0.7825, 0.8658], ["Zr", 0.6835, 0.0141, 0.6603], ["O", 0.1243, 0.7775, 0.3669], ["O", 0.5451, 0.1686, 0.0248], ["O", 0.1317, 0.6136, 0.109], ["Zr", 0.6849, 0.7016, 0.7548], ["O", 0.803, 0.6424, 0.6319], ["O", 0.5471, 0.7403, 0.9871], ["O", 0.3617, 0.7265, 0.4874], ["Zr", 0.6716, 0.9035, 0.3324], ["La", 0.243, 0.9798, 0.004], ["Zr", 0.9571, 0.8462, 0.7888], ["Zr", 0.4348, 0.1119, 0.5021], ["O", 0.312, 0.4488, 0.5447], ["O", 0.8425, 0.9872, 0.3229], ["La", 0.1745, 0.6009, 0.8799], ["O", 0.3322, 0.8675, 0.7131], ["O", 0.6531, 0.3151, 0.3133], ["O", 0.0867, 0.2948, 0.4641], ["O", 0.5476, 0.2469, 0.5214], ["O", 0.3574, 0.6392, 0.7663], ["Zr", 0.5709, 0.6829, 0.161], ["Zr", 0.9687, 0.3463, 0.8077], ["O", 0.7969, 0.0543, 0.0898], ["O", 0.1515, 0.3595, 0.1499], ["O", 0.4265, 0.9587, 0.1749], ["O", 0.9779, 0.1823, 0.1907], ["O", 0.7671, 0.7714, 0.4207], ["O", 0.9271, 0.4958, 0.2008], ["La", 0.1699, 0.1845, 0.278], ["Zr", 0.4534, 0.8424, 0.5874], ["Zr", 0.6534, 0.6351, 0.4558], ["O", 0.6234, 0.0745, 0.2708], ["O", 0.692, 0.5472, 0.0963], ["O", 0.1534, 0.9843, 0.2], ["O", 0.6002, 0.5521, 0.3007], ["O", 0.5897, 0.9571, 0.5009], ["O", 0.0137, 0.7249, 0.9002], ["O", 0.5736, 0.845, 0.7522], ["O", 0.2696, 0.7828, 0.9555], ["O", 0.5974, 0.4663, 0.5329], ["O", 0.0444, 0.4834, 0.6804], ["Zr", 0.7093, 0.3145, 0.4961], ["La", 0.4594, 0.4751, 0.7078], ["La", 0.8815, 0.6401, 0.0261], ["Zr", 0.9537, 0.1922, 0.533], ["O", 0.8493, 0.2432, 0.3886], ["O", 0.3861, 0.1842, 0.3407], ["O", 0.3463, 0.957, 0.4798], ["O", 0.7904, 0.7856, 0.8809], ["O", 0.0507, 0.2572, 0.9434], ["O", 0.0604, 0.9708, 0.8498], ["La", 0.4502, 0.3996, 0.3795], ["La", 0.6519, 0.9386, 0.9902], ["O", 0.0045, 0.6072, 0.4524], ["La", 0.1992, 0.6367, 0.5373], ["O", 0.8059, 0.3232, 0.849], ["Zr", 0.7817, 0.1632, 0.2347], ["Zr", 0.4762, 0.1204, 0.8381], ["O", 0.6886, 0.8234, 0.1662], ["O", 0.8214, 0.9004, 0.6665], ["O", 0.2979, 0.1563, 0.1081], ["O", 0.9422, 0.7493, 0.1928]]}, "structure_after_r2scan": {"lattice_angstrom": [[11.347, 0.002, -0.042], [0.002, 11.3, -0.217], [-0.042, -0.217, 11.205]], "sites_fractional": [["La", 0.3278, 0.8247, 0.3033], ["La", 0.9594, 0.8518, 0.4636], ["La", 0.6473, 0.3512, 0.9544], ["Zr", 0.9107, 0.5312, 0.5734], ["Zr", 0.0649, 0.6257, 0.2783], ["O", 0.7653, 0.1579, 0.5803], ["O", 0.2738, 0.1833, 0.5876], ["La", 0.9601, 0.95, 0.1396], ["O", 0.2431, 0.3854, 0.7732], ["O", 0.96, 0.4707, 0.9465], ["O", 0.0356, 0.042, 0.5127], ["O", 0.6234, 0.5362, 0.812], ["O", 0.3993, 0.387, 0.179], ["La", 0.1701, 0.0162, 0.6901], ["O", 0.6545, 0.0753, 0.8288], ["O", 0.3136, 0.4975, 0.9759], ["O", 0.2316, 0.5596, 0.3254], ["O", 0.0415, 0.2251, 0.6872], ["Zr", 0.2909, 0.525, 0.1519], ["O", 0.5571, 0.7691, 0.3286], ["Zr", 0.4604, 0.1269, 0.183], ["O", 0.7865, 0.5044, 0.4275], ["La", 0.2682, 0.2954, 0.9592], ["O", 0.0662, 0.8071, 0.6501], ["Zr", 0.7503, 0.452, 0.247], ["O", 0.4768, 0.2929, 0.8381], ["Zr", 0.9834, 0.3388, 0.0908], ["Zr", 0.1795, 0.3409, 0.6126], ["O", 0.4926, 0.0536, 0.6631], ["O", 0.4411, 0.9555, 0.9254], ["O", 0.5868, 0.7009, 0.6013], ["O", 0.2882, 0.1102, 0.8469], ["O", 0.401, 0.6662, 0.1695], ["O", 0.7885, 0.3133, 0.1261], ["O", 0.853, 0.3662, 0.6119], ["Zr", 0.4111, 0.7786, 0.8547], ["Zr", 0.6948, 0.0224, 0.6604], ["O", 0.1402, 0.775, 0.3804], ["O", 0.5403, 0.1648, 0.0289], ["O", 0.13, 0.6074, 0.1093], ["Zr", 0.6793, 0.6942, 0.767], ["O", 0.8317, 0.6545, 0.674], ["O", 0.5474, 0.73, 0.9716], ["O", 0.3831, 0.7267, 0.4845], ["Zr", 0.6816, 0.9021, 0.3313], ["La", 0.2464, 0.9739, 0.0105], ["Zr", 0.9517, 0.8356, 0.788], ["Zr", 0.4202, 0.129, 0.5114], ["O", 0.3034, 0.4465, 0.543], ["O", 0.8454, 0.9907, 0.3195], ["La", 0.1689, 0.5934, 0.878], ["O", 0.3324, 0.8669, 0.7015], ["O", 0.6458, 0.3172, 0.3154], ["O", 0.0771, 0.2937, 0.4598], ["O", 0.5385, 0.2608, 0.536], ["O", 0.3479, 0.6338, 0.7526], ["Zr", 0.5765, 0.6786, 0.1483], ["Zr", 0.9538, 0.3446, 0.8057], ["O", 0.7946, 0.052, 0.0864], ["O", 0.1469, 0.3594, 0.1498], ["O", 0.4194, 0.9597, 0.1706], ["O", 0.9742, 0.183, 0.1871], ["O", 0.7737, 0.7644, 0.4171], ["O", 0.9258, 0.4975, 0.2068], ["La", 0.1652, 0.1865, 0.2783], ["Zr", 0.4692, 0.8531, 0.5869], ["Zr", 0.6475, 0.6414, 0.4462], ["O", 0.6237, 0.0682, 0.2689], ["O", 0.697, 0.5415, 0.0918], ["O", 0.1473, 0.9863, 0.2019], ["O", 0.5969, 0.5501, 0.2901], ["O", 0.6201, 0.9426, 0.506], ["O", 0.0102, 0.7198, 0.9044], ["O", 0.5733, 0.8454, 0.7607], ["O", 0.2682, 0.7765, 0.9492], ["O", 0.589, 0.4766, 0.5261], ["O", 0.0499, 0.4806, 0.6812], ["Zr", 0.702, 0.3241, 0.499], ["La", 0.4511, 0.458, 0.7098], ["La", 0.8834, 0.6459, 0.0393], ["Zr", 0.9468, 0.1928, 0.5285], ["O", 0.8421, 0.2515, 0.388], ["O", 0.3842, 0.1948, 0.3446], ["O", 0.3774, 0.9613, 0.4639], ["O", 0.7884, 0.7903, 0.888], ["O", 0.0481, 0.2628, 0.9377], ["O", 0.0521, 0.9626, 0.8601], ["La", 0.4437, 0.4081, 0.3763], ["La", 0.6489, 0.9355, 0.9872], ["O", 0.0146, 0.6056, 0.4588], ["La", 0.2152, 0.6559, 0.55], ["O", 0.7984, 0.2994, 0.8459], ["Zr", 0.7794, 0.1613, 0.2341], ["Zr", 0.4733, 0.1111, 0.8383], ["O", 0.6997, 0.8129, 0.1567], ["O", 0.836, 0.9197, 0.6688], ["O", 0.2964, 0.1556, 0.1114], ["O", 0.9577, 0.7555, 0.2135]]}, "run_times": ["r²SCAN and HSE06 on the channel's crystal in our DFT code (4 atoms): 11 s on 16 vCPUs (Intel Xeon).", "melt, quench and vibrations of the glass with PET-MAD, 6 runs (98 atoms): 708 to 824 s each on 4 vCPUs (Intel Xeon).", "r²SCAN relaxation of the glass in our DFT code, 6 runs (98 atoms): 171 to 575 s each on 16 vCPUs (AMD EPYC, Intel Xeon).", "levels of the glass in our DFT code, once with HSE06 and twice with dielectric-dependent PBE0, 6 runs (98 atoms): 228 to 655 s each on 16 vCPUs (AMD EPYC, Intel Xeon).", "melt and quench of the insulator on the channel with PET-MAD, 10 runs (275 atoms): 872 to 2,039 s each on 16 vCPUs (AMD EPYC, Intel Xeon).", "r²SCAN relaxation of the stack in our DFT code, 10 runs (365 atoms): 329 to 587 s each on 16 vCPUs (AMD EPYC)."]}